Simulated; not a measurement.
{"formula": "Ni2Si", "space_group": "Pnma", "property": "the elastic constants, and the bulk, shear and Young's moduli", "method": {"name": "small strains, starting from the crystal as relaxed in BEEF-vdW", "program": "VASP 6.6.1", "run_in": "BEEF-vdW", "as_run": ["VASP strained the relaxed crystal, in BEEF-vdW."], "in_general": "The cell is strained slightly along each independent direction, its atoms are relaxed, and the elastic constants are read from the stresses, in the ground state's own method and magnetic order. The moduli are Hill's means for a dense polycrystal at 0 K. They say how a perfect crystal gives at first, and nothing of when it yields or breaks. Our DFT code, VASP or ABINIT gives the forces and stresses, and our own scripts fit the constants to them. Outside our DFT code they also relax the atoms, and they correct VASP's stress for its cutoff."}, "notes": ["VASP strained the relaxed crystal, in BEEF-vdW."], "structure": {"cell": {"a": 5.036, "b": 3.746, "c": 7.097}, "sites": [["Ni", "4c", 0.0407, 0.25, 0.2042], ["Ni", "4c", 0.1698, 0.25, 0.5607], ["Si", "4c", 0.2128, 0.25, 0.8857]], "relaxed_in": "BEEF-vdW", "starting_structure": "a measured one from the Crystallography Open Database"}, "values": {"bulk_modulus_in_GPa": 185, "shear_modulus_in_GPa": 61, "Young's_modulus_in_GPa": 165}, "notes_on_the_results": {"notes": ["Elastic constants in GPa (atoms relaxed under strains of about 2%, x along a and y in the plane of a and b): C₁₁ = 207, C₁₂ = 144, C₁₃ = 139, C₂₂ = 320, C₂₃ = 152, C₃₃ = 318, C₄₄ = 53.4, C₅₅ = 53.4, C₆₆ = 68.7.", "A polycrystal, by Hill's mean: bulk modulus 185 GPa, shear modulus 61.0 GPa, Young's modulus 165 GPa, Poisson's ratio 0.35."]}, "run_times": {"this_calculation": ["The learned potential PET-OMat, finite-difference Hessian to precondition DFT's relaxation, 6 runs (12 atoms): 8 to 14 s each on 4 vCPUs, summing to 68 s.", "VASP, BEEF-vdW relaxation in a fixed cell for the elastic constants, 6 runs (12 atoms, 1,440 k-points): from 34 min (3 steps) to 72 min (4 steps) on 16 vCPUs, summing to 5.1 h.", "Together these used 81 vCPU-hours."]}}